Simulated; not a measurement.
{"formula": "Y3CoNi8", "space_group": "R-3m", "property": "magnetic ground state among collinear orders", "method": {"name": "r²SCAN", "program": "dft", "known_error": "On metals of V to Ni other than oxides and halides in our tests, it told rightly whether a magnet has a net moment or is an antiferromagnet in 82 of 96, made strong magnets' net moments 14% too large on average, and gave moments to 13 of 22 that have no magnetic order. Its competing phases and elements may have used any of our builds. Put on one zero, their energies agreed within 0.13 meV per atom in nine of ten, but about one magnetic run in fifty ended in another state."}, "notes": ["The moments are spins alone, and a site's is that within a sphere whose radius is about 0.4 of its atom's shortest bond.", "A label such as Y1 counts that element's sites, in the structure's order.", "Moments that are too large can reverse the polarisation's sign, as they do in iron.", "r²SCAN puts the magnetic metals Cr, Fe and Co too low in energy beside many of their compounds, so one that has been made can seem unstable, most of all where that element is among its competing phases.", "In our tests r²SCAN made most magnetic metals' net moments too large, a few by over half. A weak moment can be several times too large, and even a large one may not be real."], "caution": "Some of these results are doubtful; see the notes after them.", "values": {"magnetic_order": "ferromagnetic", "kind_of_order_is_decided_in_this_method": false, "net_moment_μB_per_formula_unit": 2.71, "magnetisation_T": 0.19, "site_moments_μB": {"Y1": -0.04, "Y2": -0.1, "Co": 1.39, "Ni1": 0.22, "Ni2": 0.29}, "spin_polarisation_at_fermi_level_percent": -46, "list_of_orders": [{"order": "parallel spins", "energy_meV_per_magnetic_atom": 0}, {"order": "spins opposed in none of the Co–Ni2 pairs at 2.51 Å, all of the Ni2–Ni2 pairs at 3.95 Å and none at 4.26 Å (0.2 μB on only 3/4 of the Ni)", "energy_meV_per_magnetic_atom": 9.0}, {"order": "spins opposed in none of the Co–Ni2 pairs at 2.51 Å, all of the Ni2–Ni2 pairs at 3.95 Å and 1/4 at 4.26 Å (0.2 μB on only 5/8 of the Ni)", "energy_meV_per_magnetic_atom": 30}, {"order": "Co opposed to Ni (spins opposed in all of the Co–Ni2 pairs at 2.51 Å, none of the Ni2–Ni2 pairs at 3.95 Å and none at 4.26 Å) (0.5 μB on Co)", "energy_meV_per_magnetic_atom": 192}]}, "structure": {"cell": {"a": 4.919, "c": 24.32}, "sites": [["Y", "3a", 0, 0, 0], ["Y", "6c", 0, 0, 0.1388], ["Co", "3b", 0, 0, 0.5], ["Ni", "6c", 0, 0, 0.333], ["Ni", "18h", 0.1664, 0.8336, 0.4146]], "relaxed_in": "r²SCAN", "starting_structure": "a calculated one from the Open Quantum Materials Database"}, "ground_state": {"method": "r²SCAN", "program": "dft", "energy_above_hull_meV_per_atom": 31}, "notes_on_the_results": {"notes": ["By their coarse meshes of k-points, the list's energies can be several meV off.", "The polarisation is averaged over about 0.1 eV, and is negative since it favours the minority spin.", "The magnetic order is undecided, since the lowest states are too close to rank with confidence. One of them has opposed spins and no net moment, and the values are for another.", "This is the lowest state found from seven collinear starts. The list's distances and energies, per Co, are from rougher runs with fewer k-points, on the structure relaxed from parallel spins. With the two compared states relaxed and with the full k-points, the best other state lies 3.4 meV per Co higher. The list leaves out further states, from +40 up."]}}